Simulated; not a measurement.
{"formula": "HgIn4P4S", "space_group": "R3m", "property": "Bader charges", "method": {"name": "r²SCAN+rVV10, with Bader's analysis of the density", "program": "our DFT code", "known_error": "In our tests on over 100 crystals, our DFT code's and VASP's mean charges of an element differed by 0.01 e in the median, and by about 0.3 e at most, in perchlorates, where our DFT code's match a calculation with all the electrons."}, "notes": ["Sites are numbered by element in the order of the structure's list, and are given only where an element's atoms differ by 0.05 e or more.", "A Bader charge is not an oxidation state: in a salt it's usually smaller, and in an alloy it also counts how the atoms share the space.", "Our own script averages the atoms' charges, and gives any maximum of the density on a bond between two like atoms of a non-metal or metalloid to those atoms.", "The values leave out spin–orbit coupling.", "The remaining notes are on the crystal's structure and ground state.", "Without spin–orbit coupling, a narrow gap in r²SCAN+rVV10 of a compound of Sb, Te, Hg or Tl can be too wide as well as too narrow."], "values": {"mean_charges_e": {"Hg": 0.46, "In": 0.99, "P": -0.91, "S": -0.76}, "charges_of_unlike_sites_e": {"In1": 0.96, "In2": 0.97, "In3": 1.06, "In4": 0.96, "P1": -0.76, "P2": -0.96, "P3": -0.96, "P4": -0.96}, "mean_basin_volumes_Å3": {"Hg": 26.0, "In": 21.2, "P": 29.1, "S": 27.7}}, "structure": {"cell": {"a": 4.158, "c": 51.099}, "sites": [["Hg", "3a", 0, 0, 0], ["In", "3a", 0, 0, 0.1974], ["In", "3a", 0, 0, 0.3976], ["In", "3a", 0, 0, 0.5969], ["In", "3a", 0, 0, 0.7975], ["P", "3a", 0, 0, 0.0481], ["P", "3a", 0, 0, 0.2474], ["P", "3a", 0, 0, 0.4477], ["P", "3a", 0, 0, 0.8475], ["S", "3a", 0, 0, 0.6455]], "relaxed_in": "r²SCAN+rVV10", "starting_structure": "a calculated one, made by putting other elements into a structure from the Materials Project or the Crystallography Open Database and relaxing it with the learned potential PET-OMat"}, "ground_state": {"method": "r²SCAN+rVV10", "program": "our DFT code", "energy_above_hull_meV_per_atom": 26, "magnetic_order": "none"}, "run_times": {"this_property": ["Our DFT code, r²SCAN+rVV10 single point with Bader charges (10 atoms, 196 k-points): 36 s on 4 vCPUs (AMD EPYC)."]}}